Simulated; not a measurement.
{"formula": "Sr2InSi2", "space_group": "Cmmm", "property": "Bader charges", "method": {"name": "r²SCAN, with Bader's analysis of the density", "program": "our DFT code", "known_error": "In our tests on over 100 crystals, our DFT code's and VASP's mean charges of an element differed by 0.01 e in the median, and by about 0.3 e at most, in perchlorates, where our DFT code's match a calculation with all the electrons."}, "notes": ["A Bader charge is not an oxidation state: in a salt it's usually smaller, and in an alloy it also counts how the atoms share the space.", "Our own script averages the atoms' charges, and gives any maximum of the density on a bond between two like atoms of a non-metal or metalloid to those atoms.", "Electrons between the atoms, as in an electride, count as an atom's unless the density has a maximum there."], "structure": {"cell": {"a": 3.92, "b": 15.062, "c": 4.634}, "sites": [["Sr", "4i", 0, 0.1307, 0], ["In", "2c", 0.5, 0, 0.5], ["Si", "4j", 0, 0.2954, 0.5]], "relaxed_in": "r²SCAN", "starting_structure": "a calculated one from the Alexandria database"}, "values": {"mean_charges_e": {"Sr": 1.32, "In": -0.8, "Si": -0.92}, "mean_basin_volumes_Å3": {"Sr": 20.4, "In": 40.6, "Si": 27.6}}, "ground_state": {"method": "r²SCAN", "program": "our DFT code", "energy_above_hull_meV_per_atom": 49, "magnetic_order": "none"}, "run_times": {"this_property": ["Our DFT code, r²SCAN single point with Bader charges (5 atoms, 720 k-points): 15 s on 4 vCPUs (AMD EPYC)."]}}